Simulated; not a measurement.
{"formula": "W", "space_group": "Im-3m", "property": "the elastic constants, and the bulk, shear and Young's moduli", "method": {"name": "small strains, starting from the crystal as relaxed in PBE", "program": "our DFT code", "run_in": "PBE", "as_run": ["Our DFT code strained the relaxed crystal, in PBE."], "in_general": "The cell is strained slightly along each independent direction, its atoms are relaxed, and the elastic constants are read from the stresses, in the ground state's own method and magnetic order. The moduli are Hill's means for a dense polycrystal at 0 K. They say how a perfect crystal gives at first, and nothing of when it yields or breaks. Our DFT code, VASP or ABINIT gives the forces and stresses, and our own scripts fit the constants to them. Outside our DFT code they also relax the atoms, and they correct VASP's stress for its cutoff."}, "notes": ["Our DFT code strained the relaxed crystal, in PBE."], "structure": {"cell": {"a": 3.184}, "sites": [["W", "2a", 0, 0, 0]], "relaxed_in": "PBE", "starting_structure": "a measured one from the Crystallography Open Database"}, "values": {"bulk_modulus_in_GPa": 306, "shear_modulus_in_GPa": 150, "Young's_modulus_in_GPa": 387}, "notes_on_the_results": {"notes": ["Elastic constants in GPa (atoms relaxed under strains of about 2%): C₁₁ = 519, C₁₂ = 199, C₄₄ = 143.", "A polycrystal, by Hill's mean: bulk modulus 306 GPa, shear modulus 150 GPa, Young's modulus 387 GPa, Poisson's ratio 0.29."]}, "run_times": {"this_calculation": ["Our DFT code, PBE relaxation in a fixed cell for the elastic constants, 2 runs (1 atom, 30×30×30 k-mesh, 1 step): 13 s each on 4 vCPUs (Intel Xeon)."]}}